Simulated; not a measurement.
{"film": "W", "face": "W(110)", "precursor": "W(C6H6)2", "co_reactants": ["O2", "NH3"], "abbreviations": {"C6H6": "benzene, C6H6"}, "about": "A calculated cycle of thermal atomic layer deposition (ALD), in growth on one face of the film itself, so it says nothing of nucleation on another material. Its values are calculated, and use a measurement only where they say so. The precursor and the process may never have been tried, and volatility wasn't calculated. * marks an adsorbed species, (g) a gas and (s) a solid. Formulas show which atoms are joined, and no multiple bonds.", "caveat": "In rev-vdW-DF2's tests of this slab with Cl, CO and an adatom, a finer k-mesh than the energies' moved an energy of adsorption by up to 0.04 eV (2.1%), a wider cell (where the site was the same) by 0.010 eV (0.5%), and more held layers by 0.02 eV (0.8%), where the percentages are of those energies' mean size.", "series": ["Thermal ALD on W(110) with O2 and then NH3, in which the metal's precursor changes", "Thermal ALD on W(110) from W(C6H6)2, in which the co-reactant changes", "Thermal ALD from W(C6H6)2 and O2 and then NH3, in which the film or its face changes"], "conditions": "W(C6H6)2 at 10 Pa for 2 s, then O2 at 100 Pa for 10 s, then NH3 at 100 Pa for 10 s, each followed by 5 s in vacuum.", "method": {"slab": "The slab was cut from the crystal at rev-vdW-DF2's lattice (a = 3.172 Å), and is 6.7 Å thick, with its lowest 50% of atoms held.", "dft": "Plane-wave PAW DFT in our DFT code. Each adsorbed fragment and each step was calculated alone on a slab about 11 to 14 Å wide. Learned potentials proposed poses and paths, and rev-vdW-DF2 gave the structures and the adsorbates' harmonic vibrations. r²SCAN+rVV10, optB88-vdW and RPBE are single points on those. optB88-vdW is close kin to rev-vdW-DF2, so their agreement shows little. RPBE has no dispersion, and can leave a molecule unbound on those structures, which acts as a false barrier to its landing, so its kinetics means little for bulky precursors.", "network": "The steps were listed by rule: the loss of each ligand, the scissions of small fragments, chosen transfers of H and of ligands, and the ways to volatile products. A step outside that list may be faster. A metal complex or silane that any of our cycles doses is taken only in the pose in which it lands, even where a step makes it on the face. Some have a form that is lower by 0.2 to about 2 eV, so such a step can be far too slow. A larger ligand breaks down only by the one or two routes that a rough search with the learned potential PET-MAD found easiest, and takes H in one order. That choice matters: for one Ru precursor, adding other cycles' carbon fragments cut the growth 7 to 600 times, and the precursor's own deposition thousands of times.", "rates": "Harmonic transition-state theory, on the adsorbates' own modes less a saddle's lowest, with those under 50 cm⁻¹ raised to that, and ideal gases with their full entropy. There's no tunnelling, and equivalent paths count once. Diffusion and a molecule's landing in its adsorbed state are assumed to have no barrier. An atom joins or leaves a solid, with no barrier, as a bare adatom. On a flat face a lone one usually lies well above the solid, so the last ligand may leave more easily at a real step or island. A metal atom can also do so with one of the face's O, as at a kink, and in a further run with one halogen. Either can give etching, which may or may not be real. Where DFT's layers of a compound film's own elements, or of Al or Zn, gather into islands, atoms also pass straight between those and the solids, which can speed etching as well as growth, though a step's values are a lone adatom's. Other atoms first have to leave theirs.", "simulation": "Our own mean-field rate equations, with 15 sites a nm² and nothing fitted to measurements, ran from the clean face for up to 100 cycles. Residues can go on building up for thousands, so even a growth that isn't marked as still changing may later fall, or stop. By-products never return, one with a metal, Si or B but no C or H leaves no faster than its vapour pressure in that functional allows (where it isn't also a reactant, and the calculated solids and 100 Pa of O2 can make it up; RPBE's is often many powers of ten above the others', and can give false etching), and the face keeps its structure. In a cycle, residues stay on top and block the face, and a solid that their chemical potentials favour is only noted. The precursor was also run by itself, on the steps that all its cycles on this face share, and once more with its metal's carbides, nitrides, oxides and phosphides free to grow and one atomic layer of the film within reach. Any carbon of its own can also become graphite, with no barrier, in a third such run, and in no other. In those three its own O, and its N except on a nitride, are crowded as its other fragments are. No other solid has a surface of its own, so the model can miss the growth of an oxide that ends a real window. The cycles ended sooner only where they repeated exactly, or were very slow to integrate. Any others are marked as still changing if their deposit varied by over 5% plus 0.005 atoms a nm² in the last 30, unless they swing. A swing's mean can depend on the time steps. Bare foreign adatoms that are under 1e-20 a site name no solid, unless the face also holds islands of them, or bare carbon chains.", "crowding": "A fragment's binding weakens as in DFT's layers of it, or of one with the same two or more atoms other than H, and steeply beyond the densest, which a small cell can make too sharp for a large ligand. Any other, and NH3, is raised by the layer's spreading pressure times its van der Waals footprint, and if it's volatile by at most its binding. Any attraction in DFT's layers is left out, unless single atoms gather into islands. A gas with a calculated vapour pressure counts as volatile above 1e-4 Pa, a sharp switch that can itself start or stop the growth. Only this cycle's own layers lend their curves, so another cycle on this face may crowd the same fragment differently. A molecule that may lie on top of the layer takes almost no room, so one that evaporates slowly can pile up past a layer. A metal complex's saddle is raised as its reactants are, and any other by the mean of its two sides. There are no hydrogen bonds between unlike species, so NH3 and H2O are hindered too much. In 5678 of our rev-vdW-DF2 calculations of a fragment or a saddle in a layer of another, made after this rule was chosen, the mean rise was 0.52 eV, and 0.80 eV by this rule, whose mean error was 0.50 eV (77% of the rises' mean size). 40% of those layers were of O, CO, Cl or F, and 75% on pure metals. A full layer can jam, since a step's products need their whole size in it, which can give a false lack of growth. Growth can be very sensitive to those sizes: making one residue 7% smaller cut one cycle's a hundredfold, and giving fragments that differ only in H their own sizes, in place of one, moved some onsets by over 200 K, in several functionals alike. The model also assumes that H crowds only H, that bare metal atoms crowd only each other, that a co-reactant's own O, N, halogen, Si, B, Al or Zn species crowd only each other (but for O beside a halide or oxide precursor), and that all the rest crowd each other. In DFT's layers those groups do crowd each other. The assumption stands in for a real layer's defects and for reactions on top of it, so the groups' amounts can add up to more than a real face holds. One further run has a single group. Where a layer was calculated in two cells, and its lone fragment binds more strongly in the wider one than in the narrower, that gain is left out, as is any smaller repulsion."}, "checks_against_measurements": ["This model missed our pass mark against published processes (70% of each outcome right, and temperatures within 50 K, better than guessing their median and 75% in order). So did an earlier version, whose cases guided its changes. It ran at its own doses, on flat faces, and is fitted to no case, but wasn't built blind to any. Growth counted, self-limited or not, at any temperature that the paper tried, unless one foreign solid stayed favoured. The figures are rev-vdW-DF2's. Its new cases are too few for a pass. Of 6 processes that grew the metal, it grew it in 3, but all of those are just old cases with one more dose. In 6 that grew an oxide or a nitride, it grew no metal, but nothing else either. For 7 precursors, its temperatures of decomposition were a mean 219 K from the published ones (42% of the absolute temperature; +162 K with its sign), or 120 K (23%; +40 K) if their carbon can become graphite, against 85 K for guessing their median. Many of the published ones are only upper bounds, and one is disputed. On the old cases, which are no test of the changes, it grew the metal in 19 of the 24 that did (RPBE in 4, and rev-vdW-DF2 in 2 if every adsorbate crowds every other), and wrongly in 3 of the 11 that didn't. It was off by 78 K (16%; +58 K) in 18 lowest reported temperatures of growth, against 47 K for guessing, and by 267 K (50%; +255 K) in 8 of decomposition, or 126 K (24%; +37 K) with graphite, against 86 K. Temperatures outside 50 to 650 °C count as those ends, and without graphite 9 of the 15 precursors didn't decompose below 650 °C. Most of the processes that grew the metal burn the ligands of Ru, Rh or Ir, and none confirms the model's growth from a chloride, or of a silicide or an aluminide.", "The model also missed our pass mark on published processes for Co, Cu, Ni, Pt, W and four nitrides, with no silicide or aluminide among them. They were listed beforehand, but the model was then changed after runs on closely related cycles, and a few weren't calculated. In rev-vdW-DF2 it grew the metal in 13 of 15 that did (7 if every adsorbate crowds every other, and 4 in RPBE), though two of those were only a Cu precursor's own decomposition. The count stayed at 13 until more of nitrogen's steps were added, which made it 14, but that came after these results had been seen, so the gain is no test. It grew the metal in just 2 of 12 more that had been set aside as poorer tests. It grew a conducting nitride in 2 of 10 that did, and only from 450 °C. Of 28 that gave an oxide, another nitride or nothing, it wrongly grew the conductor in 11 (4 with that crowding), and nothing in 14. With O₂ or O₃ as the only co-reactant, all 12 processes of Co, Cu, Ni and W really gave oxides, but it gave the metal in 7. It was off by a mean 122 K (23% of the absolute temperature; +89 K with its sign) in 11 lowest reported temperatures of growth, most of all on the nitrides, against 79 K for guessing their median. In 11 temperatures of decomposition, many only bounds and none on Cu or Ni, it was off by 264 K (51%; +264 K), or 135 K (26%; +84 K) with graphite, against 66 K. Those figures count as 650 °C the 2 that didn't grow below that, and the 7 that didn't decompose (1 with graphite).", "Against the tabulated enthalpies of 26 whole reactions of 12 precursors (halides, carbonyls and RuO₄), for each molecule of precursor, the mean absolute error was 1.57 eV (47% of the mean size) in rev-vdW-DF2, 1.59 (47%) in r²SCAN+rVV10, 1.94 (57%) in optB88-vdW and 1.76 (52%) in RPBE. Every one was too far uphill in every method, so the methods' spread doesn't show this error. VASP repeated three of them in all but RPBE, and was a further 0.05 to 0.36 eV uphill (2% to 13% of the error). In rev-vdW-DF2, 93 differences between them of over 0.3 eV (5.1 on average) were 15% off, and 95% had the right sign. So rev-vdW-DF2 missed our pass mark (0.5 eV and 15%). For 3 that burn two precursors' ligands, the mean absolute error was 5.53 eV (8.9% of the mean size) in rev-vdW-DF2, 4.46 (7.1%) in r²SCAN+rVV10, 5.67 (9.1%) in optB88-vdW and 4.88 (7.8%) in RPBE. So rev-vdW-DF2 missed our pass mark (the same).", "Against 15 barriers of small molecules on Ru, Rh, Ir and NiAl, derived from measurements (three are those of functionals that match molecular beams, one of them RPBE), the mean absolute error was 0.41 eV (46% of the mean size) in rev-vdW-DF2, 0.50 (55%) in r²SCAN+rVV10, 0.35 (39%) in optB88-vdW and 0.16 (18%) in RPBE. On average rev-vdW-DF2 put the 7 from the gas 0.56 eV (77%) too low, the 5 splittings on the surface 0.29 eV (31%) too low and the 3 recombinations 0.28 eV (22%) too high. In rev-vdW-DF2, 29 differences between them of over 0.2 eV (0.87 on average) were 58% off, and 86% had the right sign. So rev-vdW-DF2 missed our pass mark (0.2 eV and 25%, with differences under 50% off and 85% right in sign). RPBE met it. Trends between faces are barely tested. No measured case had a halogen, a precursor or a large ligand, or was on Mo or a silicide.", "Against 9 binding energies of H, O and small molecules on Ru, Rh and Ir, derived from measurements, the mean absolute error was 0.33 eV (29% of the mean size) in rev-vdW-DF2, 0.49 (43%) in r²SCAN+rVV10, 0.33 (29%) in optB88-vdW and 0.29 (25%) in RPBE. In rev-vdW-DF2, all of them were too strong. RPBE's error is mostly that of NH₃ and two alkanes, which it binds too weakly or not at all. In rev-vdW-DF2, 7 differences between them of over 0.2 eV (0.61 on average) were 25% off, and 100% had the right sign. So rev-vdW-DF2 missed our pass mark (0.2 eV and 25%, with differences under 50% off and 85% right in sign). Trends between faces are barely tested. No measured case had a halogen, a precursor or a large ligand, or was on Mo or a compound."], "this_network": {"fragments": 86, "steps": {"with a saddle": 149, "with an estimated top": 4}, "layers": 17}, "how_steps_are_given": "Each functional's list is the reaction energy and the barrier (electronic, in eV), and log10 of the rate constant per second at 200, 300 and 400 °C. All are for the bare face, and count from reactants that lie apart, so crowding changes them. A rate is the constant times each reactant's coverage, and a landing's is for one site at its dose's pressure. The bonds and the prefactor are rev-vdW-DF2's, and the prefactor goes with the electronic barrier at 300 °C. The lists of fastest steps rank only scissions, chosen transfers and desorption, and not additions or most other reverse steps, which may be faster.", "cycle": {"simulation": "rev-vdW-DF2's at 400 °C", "outcome": "self-limited growth", "its last cycle's balance for each W atom, to two figures, without traces but with side reactions, which an endless supply of gas can make huge": "W(C6H6)2(g) + 6 O2(g) → W(s) + 0.97 C6H6(g) + 5.8 CO2(g) + 0.38 CO(g) + 3.1 H2(g)", "route": "One closed route along that cycle's net flows, for one unit of W. Others run beside it, so its net reaction needn't be the balance. On balance this route takes up no NH3.", "net": {"reaction": "W(C6H6)2(g) + 6 O2(g) → W(s) + C6H6(g) + 6 CO2(g) + 3 H2(g)", "electronic energy, and free energy at 200, 300 and 400 °C with each gas at 1 bar, in eV": {"rev-vdW-DF2": [-26.06, -28.09, -28.45, -28.82], "r²SCAN+rVV10": [-25.71, -27.74, -28.1, -28.47], "optB88-vdW": [-26.27, -28.31, -28.66, -29.03], "RPBE": [-26.09, -28.13, -28.48, -28.85]}, "agreement": "The functionals agree on the sign at 300 °C, where they differ by up to 0.56 eV, or 2% of its mean size.", "by_other_methods": {"about": "Enthalpy at 298 K, partly from measurement. The gases and the solid's free atoms are in each method, in Gaussians, with rev-vdW-DF2's vibrations. The atoms condense by their elements' measured enthalpies of sublimation (CRC Handbook, 2000), and a compound forms from its elements in rev-vdW-DF2. It has no spin–orbit coupling, whose lowering of a heavy atom would put deposition further downhill. No rate or simulation uses it. Against the tabulated enthalpies of 12 reductions of gaseous halides and oxides by H₂, the mean absolute error was 0.46 eV (20% of the mean size) in ωB97M-V, 0.55 (23%) in ωB97M(2) and 0.35 (15%) in CCSD(T). So ωB97M-V missed our pass mark (0.5 eV and 15%). On the 26 reactions by which the slabs' methods were checked, the mean absolute error was 0.72 eV (21% of the mean size) in ωB97M-V, 0.85 (25%) in ωB97M(2) and 0.32 (9.4%) in CCSD(T). On the 3 that burn ligands, the mean absolute error was 1.68 eV (2.7% of the mean size) in ωB97M-V, 1.68 (2.7%) in ωB97M(2) and 0.32 (2.1%) in CCSD(T) (on the 1 that gave a value). No scored case had Rh or Ir.", "enthalpy_at_25_°C_eV": {"CCSD(T)": -27.38, "ωB97M-V": -27.51, "ωB97M(2)": -26.59}}}, "doses": [{"dose": "W(C6H6)2", "sum": "W(C6H6)2(g) → W(s) + C6H6(g) + 3 H2(g) + 3 C2*", "steps": [{"step": "W(C6H6)2(g) → W(C6H6)2*", "rev-vdW-DF2": [-1.89, 0.0, 3.6, 3.6, 3.6], "r²SCAN+rVV10": [-2.2, 0.0, 3.6, 3.6, 3.6], "optB88-vdW": [-1.69, 0.0, 3.6, 3.6, 3.6], "RPBE": [-0.03, 0.0, 1.2, 1.1, 1.2]}, {"step": "W(C6H6)2* → W(cyclo[CCHCHCHCHCH])(C6H6)* + H*", "rev-vdW-DF2": [-4.67, 0.62, 7.3, 8.2, 8.9], "r²SCAN+rVV10": [-5.17, 0.58, 7.7, 8.6, 9.2], "optB88-vdW": [-4.54, 0.68, 6.7, 7.7, 8.4], "RPBE": [-3.76, 0.66, 7.0, 7.9, 8.6], "bonds_at_the_saddle": "C–H 1.58 Å", "log10_prefactor": 13.7}, {"step": "W(cyclo[CCHCHCHCHCH])(C6H6)* → W(C6H6)* + cyclo[CCHCHCHCHCH]*", "rev-vdW-DF2": [0.29, 0.99, 2.4, 4.4, 5.8], "r²SCAN+rVV10": [0.24, 1.16, 0.7, 3.0, 4.6], "optB88-vdW": [0.33, 0.84, 4.1, 5.8, 7.0], "RPBE": [0.33, 0.49, 7.8, 8.9, 9.6], "bonds_at_the_saddle": "W–C 3.14 Å", "log10_prefactor": 13.2}, {"step": "W(C6H6)* → W* + C6H6*", "rev-vdW-DF2": [-0.04, 0.43, 8.0, 8.9, 9.5], "r²SCAN+rVV10": [-0.08, 0.52, 6.9, 8.0, 8.8], "optB88-vdW": [-0.1, 0.33, 9.0, 9.7, 10.2], "RPBE": [-0.19, 0.36, 8.7, 9.5, 10.0], "bonds_at_the_saddle": "W–C 3.37 Å", "log10_prefactor": 12.6}, {"step": "C6H6* → C6H6(g)", "rev-vdW-DF2": [2.53, 2.53, -10.4, -5.7, -2.4], "r²SCAN+rVV10": [2.95, 2.95, -14.9, -9.3, -5.5], "optB88-vdW": [2.29, 2.29, -7.8, -3.5, -0.6], "RPBE": [0.97, 0.97, 6.2, 8.0, 9.3], "log10_prefactor": 16.6}, {"step": "cyclo[CCHCHCHCHCH]* → CHCHCHCHCCH*", "rev-vdW-DF2": [-1.36, 0.68, 6.4, 7.5, 8.3], "r²SCAN+rVV10": [-1.63, 0.62, 7.0, 8.0, 8.8], "optB88-vdW": [-1.19, 0.76, 5.5, 6.8, 7.7], "RPBE": [-1.3, 0.73, 5.8, 7.0, 7.9], "bonds_at_the_saddle": "C–C 1.99 Å", "log10_prefactor": 13.5}, {"step": "CHCHCHCHCCH* → CHCCHCHCCH* + H*", "rev-vdW-DF2": [-1.1, 0.47, 8.9, 9.7, 10.2], "r²SCAN+rVV10": [-1.24, 0.48, 8.9, 9.7, 10.2], "optB88-vdW": [-1.13, 0.5, 8.7, 9.5, 10.0], "RPBE": [-1.23, 0.54, 8.2, 9.1, 9.8], "bonds_at_the_saddle": "C–H 1.46 Å", "log10_prefactor": 13.9}, {"step": "CHCCHCHCCH* → CHCCHCHC* + CH*", "rev-vdW-DF2": [-0.09, 1.0, 3.0, 4.8, 6.1], "r²SCAN+rVV10": [-0.24, 0.99, 3.1, 4.9, 6.2], "optB88-vdW": [-0.05, 1.05, 2.4, 4.3, 5.7], "RPBE": [-0.01, 1.13, 1.5, 3.6, 5.0], "bonds_at_the_saddle": "C–C 2.05 Å", "log10_prefactor": 13.6}, {"step": "CHCCHCHC* → CCHCHC* + CH*", "rev-vdW-DF2": [-0.34, 0.93, 4.2, 5.8, 7.0], "r²SCAN+rVV10": [-0.53, 0.94, 4.1, 5.8, 6.9], "optB88-vdW": [-0.33, 0.95, 4.0, 5.7, 6.9], "RPBE": [-0.42, 0.95, 4.0, 5.7, 6.9], "bonds_at_the_saddle": "C–C 2.03 Å", "log10_prefactor": 14.0}, {"step": "CCHCHC* → CCHCC* + H*", "rev-vdW-DF2": [-0.03, 0.98, 3.6, 5.2, 6.4], "r²SCAN+rVV10": [-0.11, 1.03, 3.1, 4.8, 6.0], "optB88-vdW": [0.05, 1.07, 2.7, 4.5, 5.7], "RPBE": [0.05, 1.08, 2.6, 4.4, 5.6], "bonds_at_the_saddle": "C–H 1.41 Å", "log10_prefactor": 13.9}, {"step": "CCHCC* → CHC* + C2*", "rev-vdW-DF2": [-1.31, 0.26, 10.4, 10.8, 11.1], "r²SCAN+rVV10": [-1.62, 0.16, 11.5, 11.7, 11.9], "optB88-vdW": [-1.29, 0.31, 9.8, 10.4, 10.7], "RPBE": [-1.33, 0.33, 9.7, 10.2, 10.6], "bonds_at_the_saddle": "C–C 1.80 Å", "log10_prefactor": 13.1}, {"step": "CHC* → C2* + H*", "rev-vdW-DF2": [-0.15, 1.0, 3.8, 5.5, 6.7], "r²SCAN+rVV10": [-0.28, 1.04, 3.5, 5.2, 6.4], "optB88-vdW": [-0.13, 1.04, 3.5, 5.2, 6.4], "RPBE": [-0.12, 1.08, 3.0, 4.9, 6.1], "bonds_at_the_saddle": "C–H 1.61 Å", "log10_prefactor": 14.3}, {"step": "CH* → C* + H*", "times": "2", "rev-vdW-DF2": [0.11, 1.28, 0.6, 2.8, 4.4], "r²SCAN+rVV10": [0.01, 1.27, 0.7, 2.9, 4.4], "optB88-vdW": [0.17, 1.33, 0.1, 2.3, 4.0], "RPBE": [0.25, 1.32, 0.2, 2.5, 4.1], "bonds_at_the_saddle": "C–H 1.58 Å", "log10_prefactor": 14.1}, {"step": "2 C* → C2*", "rev-vdW-DF2": [-0.17, 1.71, -4.8, -1.7, 0.5], "r²SCAN+rVV10": [-0.07, 1.87, -6.5, -3.1, -0.7], "optB88-vdW": [-0.24, 1.65, -4.1, -1.1, 1.0], "RPBE": [-0.37, 1.5, -2.5, 0.2, 2.2], "bonds_at_the_saddle": "C–C 2.04 Å", "log10_prefactor": 13.4}, {"step": "2 H* → H2*", "times": "3", "rev-vdW-DF2": [1.03, 1.07, 2.5, 4.6, 6.0], "r²SCAN+rVV10": [1.21, 1.23, 0.6, 3.0, 4.8], "optB88-vdW": [1.0, 1.05, 2.8, 4.7, 6.1], "RPBE": [1.01, 1.06, 2.7, 4.7, 6.1], "bonds_at_the_saddle": "H–H 1.05 Å", "log10_prefactor": 14.0}, {"step": "H2* → H2(g)", "times": "3", "rev-vdW-DF2": [0.43, 0.43, 10.3, 11.0, 11.5], "r²SCAN+rVV10": [0.58, 0.58, 8.8, 9.7, 10.4], "optB88-vdW": [0.37, 0.37, 11.0, 11.5, 11.9], "RPBE": [0.25, 0.25, 12.2, 12.6, 12.8], "log10_prefactor": 14.8}, {"step": "W* → W(s)", "reaction_energy_eV": {"rev-vdW-DF2": -1.3, "r²SCAN+rVV10": -1.36, "optB88-vdW": -1.22, "RPBE": -1.2}}]}, {"dose": "O2", "sum": "6 O2(g) + 3 C2* → 6 CO2(g)", "steps": [{"step": "O2(g) → O2*", "times": "6", "rev-vdW-DF2": [-1.62, 0.0, 5.2, 5.1, 5.1], "r²SCAN+rVV10": [-1.41, 0.0, 5.2, 5.1, 5.1], "optB88-vdW": [-1.65, 0.0, 5.2, 5.1, 5.1], "RPBE": [-1.17, 0.0, 5.2, 5.1, 5.1]}, {"step": "O2* → 2 O*, with no saddle by assumption", "times": "6", "note": "Many starts of O2* fell apart as they relaxed on the learned potential PET-MAD, so the simulation lets it split and rejoin with no saddle, beside any path that has one. DFT didn't test that.", "reaction_energy_eV": {"rev-vdW-DF2": -6.97, "r²SCAN+rVV10": -7.58, "optB88-vdW": -6.98, "RPBE": -6.43}}, {"step": "C2* + O* → CCO*", "times": "3", "rev-vdW-DF2": [2.29, 2.89, -17.4, -12.1, -8.3], "r²SCAN+rVV10": [2.57, 3.2, -20.7, -14.8, -10.6], "optB88-vdW": [2.31, 2.9, -17.4, -12.1, -8.3], "RPBE": [2.12, 2.87, -17.2, -11.9, -8.1], "bonds_at_the_saddle": "C–O 1.58 Å", "log10_prefactor": 13.4}, {"step": "CCO* → CO* + C*", "times": "3", "rev-vdW-DF2": [-0.27, 0.83, 4.9, 6.5, 7.6], "r²SCAN+rVV10": [-0.43, 0.89, 4.3, 6.0, 7.1], "optB88-vdW": [-0.26, 0.77, 5.6, 7.0, 8.0], "RPBE": [-0.22, 0.62, 7.2, 8.3, 9.2], "bonds_at_the_saddle": "C–C 1.76 Å", "log10_prefactor": 13.8}, {"step": "C* + O* → CO*", "times": "3", "rev-vdW-DF2": [1.85, 2.49, -13.0, -8.4, -5.2], "r²SCAN+rVV10": [2.06, 2.76, -15.9, -10.8, -7.2], "optB88-vdW": [1.81, 2.45, -12.6, -8.0, -4.9], "RPBE": [1.53, 2.36, -11.6, -7.2, -4.2], "bonds_at_the_saddle": "C–O 1.88 Å", "log10_prefactor": 13.5}, {"step": "CO* + O* → CO2*", "times": "6", "rev-vdW-DF2": [1.52, 1.69, -5.3, -2.2, 0.0], "r²SCAN+rVV10": [1.7, 1.89, -7.4, -3.9, -1.4], "optB88-vdW": [1.53, 1.68, -5.2, -2.1, 0.1], "RPBE": [1.56, 1.71, -5.5, -2.4, -0.1], "bonds_at_the_saddle": "C–O 1.69 Å", "log10_prefactor": 12.7}, {"step": "CO2* → CO2(g)", "times": "6", "rev-vdW-DF2": [1.63, 1.63, -0.7, 2.3, 4.4], "r²SCAN+rVV10": [1.89, 1.89, -3.5, 0.0, 2.4], "optB88-vdW": [1.58, 1.58, -0.2, 2.7, 4.7], "RPBE": [0.7, 0.7, 9.2, 10.4, 11.3], "log10_prefactor": 16.6}]}]}, "competing_reactions": {"fastest_steps_of_each_reactant_and_ligand": {"W(C6H6)2*": [{"step": "W(C6H6)2* → W(cyclo[CCHCHCHCHCH])(C6H6)* + H*", "values": "as above"}, {"step": "W(C6H6)2* → W(C6H6)* + C6H6*", "note": "Its top isn't a converged saddle, but is held where a learned potential's was.", "rev-vdW-DF2": [-4.34, 2.4, 4.0, 5.1], "r²SCAN+rVV10": [-4.84, 0.85, 3.0, 4.5, 5.5], "optB88-vdW": [-4.17, 0.89, 2.6, 4.1, 5.2], "RPBE": [-3.4, 0.77, 3.9, 5.2, 6.2], "log10_prefactor": 12.0}, {"step": "W(C6H6)2* + O* → W(cyclo[CCHCHCHCHCH])(C6H6)* + OH*", "rev-vdW-DF2": [-3.38, 1.33, -0.5, 1.7, 3.3], "r²SCAN+rVV10": [-3.76, 1.44, -1.7, 0.7, 2.5], "optB88-vdW": [-3.27, 1.35, -0.8, 1.5, 3.1], "RPBE": [-2.47, 1.38, -1.1, 1.3, 2.9], "bonds_at_the_saddle": "C–H 1.45 Å, H–O 1.18 Å", "log10_prefactor": 13.4}, {"step": "W(C6H6)2* → W(C6H6)2(g)", "rev-vdW-DF2": [1.89, 1.89, -4.3, -0.8, 1.7], "r²SCAN+rVV10": [2.2, 2.2, -7.7, -3.6, -0.7], "optB88-vdW": [1.69, 1.69, -2.2, 1.0, 3.2], "RPBE": [0.03, 0.03, 13.0, 13.1, 13.1], "log10_prefactor": 15.8}], "O2*": [{"step": "O2* → 2 O*, with no saddle by assumption", "values": "as above"}, {"step": "O2* → 2 O*", "rev-vdW-DF2": [-6.97, 0.11, 11.4, 11.6, 11.7], "r²SCAN+rVV10": [-7.58, 0.09, 11.6, 11.8, 11.9], "optB88-vdW": [-6.98, 0.1, 11.5, 11.6, 11.8], "RPBE": [-6.43, 0.18, 10.6, 10.9, 11.2], "bonds_at_the_saddle": "O–O 1.30 Å", "log10_prefactor": 12.5}, {"step": "O2* → O2(g)", "rev-vdW-DF2": [1.62, 1.62, -0.9, 2.0, 4.0], "r²SCAN+rVV10": [1.41, 1.41, 1.3, 3.8, 5.5], "optB88-vdW": [1.65, 1.65, -1.2, 1.7, 3.7], "RPBE": [1.17, 1.17, 3.9, 5.9, 7.3], "log10_prefactor": 16.2}], "NH3*": [{"step": "NH3* + N* → NH2* + NH*", "rev-vdW-DF2": [-0.66, 0.54, 7.7, 8.4, 8.9], "r²SCAN+rVV10": [-0.66, 0.58, 7.2, 8.0, 8.6], "optB88-vdW": [-0.64, 0.56, 7.4, 8.2, 8.7], "RPBE": [-0.48, 0.65, 6.5, 7.4, 8.1], "bonds_at_the_saddle": "N–H 1.23 Å, N–H 1.42 Å", "log10_prefactor": 13.1}, {"step": "NH3* → NH2* + H*", "rev-vdW-DF2": [-0.87, 0.86, 4.8, 6.1, 7.0], "r²SCAN+rVV10": [-1.01, 0.85, 4.9, 6.1, 7.0], "optB88-vdW": [-0.84, 0.92, 4.1, 5.5, 6.5], "RPBE": [-0.72, 1.0, 3.3, 4.8, 5.9], "bonds_at_the_saddle": "N–H 1.33 Å", "log10_prefactor": 13.6}, {"step": "NH3* → NH3(g)", "rev-vdW-DF2": [1.21, 1.21, 3.5, 5.5, 6.9], "r²SCAN+rVV10": [1.33, 1.33, 2.2, 4.4, 6.0], "optB88-vdW": [1.2, 1.2, 3.6, 5.6, 7.0], "RPBE": [0.76, 0.76, 8.3, 9.5, 10.3], "log10_prefactor": 16.2}], "C6H6*": [{"step": "C6H6* → cyclo[CCHCHCHCHCH]* + H*", "rev-vdW-DF2": [-0.04, 0.84, 5.8, 7.1, 8.1], "r²SCAN+rVV10": [-0.09, 5.1, 6.5, 7.6], "optB88-vdW": [-0.04, 0.87, 5.5, 6.9, 7.9], "RPBE": [-0.03, 0.89, 5.3, 6.7, 7.7], "bonds_at_the_saddle": "C–H 1.68 Å", "log10_prefactor": 14.5}, {"step": "C6H6* → CHCHCHCHCHCH*", "rev-vdW-DF2": [-0.45, 0.97, 3.1, 4.8, 6.0], "r²SCAN+rVV10": [-0.64, 0.99, 2.8, 4.6, 5.8], "optB88-vdW": [-0.32, 1.0, 2.7, 4.5, 5.7], "RPBE": [-0.34, 1.0, 2.7, 4.4, 5.7], "bonds_at_the_saddle": "C–C 1.96 Å", "log10_prefactor": 13.3}, {"step": "C6H6* + O* → cyclo[CCHCHCHCHCH]* + OH*", "rev-vdW-DF2": [1.24, 1.49, -2.0, 0.6, 2.4], "r²SCAN+rVV10": [1.31, 1.59, -3.1, -0.3, 1.7], "optB88-vdW": [1.23, 1.54, -2.5, 0.2, 2.0], "RPBE": [1.26, 1.58, -3.0, -0.2, 1.7], "bonds_at_the_saddle": "C–H 1.58 Å, H–O 1.16 Å", "log10_prefactor": 13.7}, {"step": "C6H6* → C6H6(g)", "values": "as above"}]}, "the_precursor_alone": {"about": "One dose and purge of the precursor on the clean face at 400 °C, in rev-vdW-DF2's simulation.", "gases_given_off_less_taken_up_per_nm2": {"H2(g)": 7.0, "W(C6H6)2(g)": -1.5, "C6H6(g)": 0.73}, "left_on_each_nm2": {"C2*": 7.0}, "one_of_its_routes": "W(C6H6)2(g) → W(s) + C6H6(g) + 3 H2(g) + 3 C2*", "steps": [{"step": "W(C6H6)2(g) → W(C6H6)2*", "values": "as above"}, {"step": "W(C6H6)2* → W(cyclo[CCHCHCHCHCH])(C6H6)* + H*", "values": "as above"}, {"step": "W(cyclo[CCHCHCHCHCH])(C6H6)* → W(C6H6)* + cyclo[CCHCHCHCHCH]*", "values": "as above"}, {"step": "W(C6H6)* → W* + C6H6*", "values": "as above"}, {"step": "C6H6* → C6H6(g)", "values": "as above"}, {"step": "cyclo[CCHCHCHCHCH]* → CHCHCHCHCCH*", "values": "as above"}, {"step": "CHCHCHCHCCH* → CHCCHCHCCH* + H*", "values": "as above"}, {"step": "CHCCHCHCCH* → CHCCHCHC* + CH*", "values": "as above"}, {"step": "CHCCHCHC* → CCHCHC* + CH*", "values": "as above"}, {"step": "CCHCHC* → CCHCC* + H*", "values": "as above"}, {"step": "CCHCC* → CHC* + C2*", "values": "as above"}, {"step": "CHC* → C2* + H*", "values": "as above"}, {"step": "CH* → C* + H*", "times": "2", "values": "as above"}, {"step": "2 C* → C2*", "values": "as above"}, {"step": "2 H* → H2*", "times": "3", "values": "as above"}, {"step": "H2* → H2(g)", "times": "3", "values": "as above"}, {"step": "W* → W(s)", "values": "as above"}]}, "by_thermodynamics": {"about": "Each reactant's most favourable overall reaction by itself or with the film, whatever its rate, among the calculated solids and this network's gases, by rev-vdW-DF2's free energy at 300 °C.", "W(C6H6)2": {"reaction": "11 W(s) + W(C6H6)2(g) → 12 WC(s) + 6 H2(g)", "electronic energy, and free energy at 200, 300 and 400 °C with each gas at 1 bar, in eV": {"rev-vdW-DF2": [-8.59, -12.39, -12.88, -13.36], "r²SCAN+rVV10": [-8.09, -11.89, -12.38, -12.86], "optB88-vdW": [-8.11, -11.91, -12.4, -12.88], "RPBE": [-4.4, -8.21, -8.69, -9.18]}, "agreement": "The functionals agree on the sign at 300 °C, where they differ by up to 4.19 eV, or 36% of its mean size."}, "O2": {"reaction": "0.7234 W(s) + O2(g) → 0.04255 W17O47(s)", "electronic energy, and free energy at 200, 300 and 400 °C with each gas at 1 bar, in eV": {"rev-vdW-DF2": [-6.19, -5.28, -5.1, -4.92], "r²SCAN+rVV10": [-6.32, -5.42, -5.24, -5.06], "optB88-vdW": [-6.47, -5.56, -5.38, -5.2], "RPBE": [-5.42, -4.51, -4.33, -4.15]}, "agreement": "The functionals agree on the sign at 300 °C, where they differ by up to 1.05 eV, or 21% of its mean size."}, "NH3": {"reaction": "2 W(s) + NH3(g) → W2N(s) + 3/2 H2(g)", "electronic energy, and free energy at 200, 300 and 400 °C with each gas at 1 bar, in eV": {"rev-vdW-DF2": [0.04, -0.4, -0.43, -0.46], "r²SCAN+rVV10": [0.22, -0.22, -0.25, -0.29], "optB88-vdW": [-0.04, -0.48, -0.51, -0.54], "RPBE": [0.71, 0.27, 0.24, 0.21]}, "agreement": "The functionals disagree on the sign at 300 °C, where they differ by up to 0.75 eV, or 210% of its mean size."}}, "decomposition_in_the_gas": {"method": "Single points in Gaussian bases in our DFT code, on PBE0-D3(BJ) structures, for the single steps that a search with the learned potential OrbMol-v2 found likeliest. Saddles have transition-state theory's rates, and bonds that break without one a ceiling, from rejoining at every collision. The rates are for 10 Pa of the vapour in 100 Pa of N2, and are forward ones alone, so less is lost where the products rejoin. Surfaces, chains and routes of several steps aren't counted, and can be far faster. Against 5 measured rates of silanes' and aluminium alkyls' eliminations at high pressure, the rates were off by a mean factor of 18.1 in ωB97M-V, 19.8 in PBE0-D3(BJ) and 86.0 in r²SCAN-D4. As free-energy barriers, in ωB97M-V, 8 differences between them of over 0.2 eV (0.68 on average) were 29% off, and 100% had the right sign. So ωB97M-V missed our pass mark (tenfold, with differences under 50% off and 85% right in sign). No transition metal's rate was checked, nor the slowing at low pressure. These rates aren't in the simulation.", "W(C6H6)2": {"fastest_at_400_°C": "W(C6H6)2 → W(C6H6) + C6H6", "log10 of a ceiling on the calculated channels' forward rate per second at 200, 300 and 400 °C": {"ωB97M-V": [-22.9, -15.5, -10.2], "PBE0-D3(BJ)": [-22.8, -15.4, -10.2], "r²SCAN-D4": [-22.5, -15.1, -10.0], "ωB97M(2)": [-27.0, -18.9, -13.1]}}, "O2": {"fastest_at_400_°C": "O2 → 2 O", "log10 of a ceiling on the calculated channels' forward rate per second at 200, 300 and 400 °C": {"ωB97M-V": [-48.3, -38.7, -32.0], "PBE0-D3(BJ)": [-49.1, -39.4, -32.5], "r²SCAN-D4": [-51.4, -41.2, -34.1], "ωB97M(2)": [-47.9, -38.4, -31.7], "CCSD(T)": [-45.8, -36.6, -30.2]}}, "NH3": {"fastest_at_400_°C": "NH3 → NH2 + H", "log10 of a ceiling on the calculated channels' forward rate per second at 200, 300 and 400 °C": {"ωB97M-V": [-38.2, -29.6, -23.6], "PBE0-D3(BJ)": [-36.8, -28.6, -22.7], "r²SCAN-D4": [-36.3, -28.1, -22.3], "ωB97M(2)": [-38.4, -29.8, -23.8], "CCSD(T)": [-37.9, -29.4, -23.5]}}}}, "simulated_growth": {"about": "Simulated every 25 °C. Growth is the metal's atoms a nm² in the last cycle, and counts from 0.15. It's unlimited, as in chemical vapour deposition, if it's over 30 or if a dose of the precursor by itself still deposits over a quarter as much after 200 to 1,900 s of it, on the shared steps, which lack any traps or routes that this cycle's add. That deposit may then still be changing, by tenfold or more. What one reactant deposits otherwise is named at about that share, and etching is a net loss of the metal. Such rates assume an endless supply of gas. Self-limited growth needn't be saturated, since the cycle may clear the residues that stop a reactant by itself. A window is where growth is self-limited, the metal's share of the deposit is within 9 at.% of the film's, the precursor doesn't go on depositing with its residues, and no foreign solid is named. One is named only if it's favoured at the end of every dose (in unlimited growth, of the precursor's), among the elements and the incomplete set of compounds, nearly all binary, that were calculated. The face also has to hold over one atom a nm² of each of its foreign elements, even if only in whole ligands, so a solid may be favoured within a window too. Of several, the one that gains most for each of its atoms is named, though another may be more stable. All four functionals put every checked deposition from a halide, a carbonyl or RuO4 too far uphill, by about half of its enthalpy's mean size, so a lack of growth, or etching, may be false even where they agree.", "doubt": "The precursor's carbon has no sink in the model's main runs, so any that stays shuts the face, and limits the growth by assumption. A lack of deposition by the precursor alone, or a window's upper end, is therefore no sign that it's stable. In the other limit, if its carbon can also become graphite with no barrier, which may be too easy, the precursor alone first goes on depositing at 200 °C in rev-vdW-DF2. Only bare C atoms and chains become graphite, so any other fragments can jam the face, and delay that by over 100 K. Near or below the simulated amounts of O*, DFT's layers rebuild the face or react, so their saturation is unsure, and a real face may go on reacting. Whether rev-vdW-DF2 has a window rests on which adsorbates are assumed to crowd each other.", "rev-vdW-DF2": {"outcomes": {"50 to 350 °C": "no growth of W, with solid W17O47 favoured", "375 °C": "self-limited growth, with solid W17O47 favoured", "400 to 650 °C": "self-limited growth"}, "°C": [100, 150, 200, 250, 300, 350, 400], "W in a cycle": [0, 0, 0, 0, 0, 0, 2.8], "W from the precursor alone, with no sink for its carbon": [0, 0, 0, 0, 0, 0, 0], "W from the precursor alone, if its residues can form solids, and its carbon graphite, with no barrier": [0, 0, 3.9, 260, 720, 500, 290], "C left in broken ligands by its first dose": [8.3, 8.3, 8.3, 15, 14, 14, 14], "at_350_°C_where_the_cycles_give_no_growth": {"left_on_each_nm2": {"O*": 19, "WO(C6H6)*": 1.9}}}, "r²SCAN+rVV10": {"outcomes": {"50 °C": "no growth of W, with solid W17O47 favoured", "75 °C": "no growth of W, with solid WO3 favoured", "100 °C": "no growth of W, with solid W17O47 favoured", "125 °C": "no growth of W, with solid WO3 favoured", "150 to 400 °C": "no growth of W, with solid W17O47 favoured", "425 to 450 °C": "self-limited growth, with solid W17O47 favoured", "475 to 650 °C": "self-limited growth"}, "°C": [100, 150, 200, 250, 300, 350, 400], "W in a cycle": [0, 0, 0, 0, 0, 0, 0], "W from the precursor alone, with no sink for its carbon": [0, 0, 0, 0.021, 0, 0, 0], "W from the precursor alone, if its residues can form solids, and its carbon graphite, with no barrier": [0, 0, 0.024, 1.6, 90, 140, 100], "C left in broken ligands by its first dose": [8.3, 8.3, 8.3, 12, 13, 14, 14], "at_400_°C_where_the_cycles_give_no_growth": {"left_on_each_nm2": {"O*": 19, "WO(C6H6)*": 1.9}}}, "optB88-vdW": {"outcomes": {"50 to 325 °C": "no growth of W, with solid W17O47 favoured", "350 °C": "self-limited growth, with solid W17O47 favoured", "375 to 650 °C": "self-limited growth"}, "°C": [100, 150, 200, 250, 300, 350, 400], "W in a cycle": [0, 0, 0, 0, 0, 1.8, 2.7], "W from the precursor alone, with no sink for its carbon": [0, 0, 0, 0, 0, 0, 0], "W from the precursor alone, if its residues can form solids, and its carbon graphite, with no barrier": [0, 1.4, 15, 140, 180, 120, 79], "C left in broken ligands by its first dose": [8.3, 14, 14, 14, 13, 13, 13], "at_325_°C_where_the_cycles_give_no_growth": {"left_on_each_nm2": {"O*": 19, "WO(C6H6)*": 1.9}}}, "RPBE": {"outcomes": {"50 to 175 °C": "no growth of W, with solid WO3 favoured", "200 to 400 °C": "no growth of W, with solid W17O47 favoured", "425 to 625 °C": "no growth of W", "650 °C": "self-limited growth"}, "°C": [100, 150, 200, 250, 300, 350, 400], "W in a cycle": [0, 0, 0, 0, 0, 0, 0.013], "W from the precursor alone, with no sink for its carbon": [0, 0, 0, 0, 0, 0, 0.0057], "W from the precursor alone, if its residues can form solids, and its carbon graphite, with no barrier": [0, 0, 0, 0, 0, 0, 0.0057], "C left in broken ligands by its first dose": [0, 0, 0, 0.0078, 0.019, 0.04, 0.078], "at_400_°C_where_the_cycles_give_no_growth": {"left_on_each_nm2": {"O*": 14}, "most_limiting_step": "W(C6H6)2* → W(cyclo[CCHCHCHCHCH])(C6H6)* + H*, in the dose and purge of W(C6H6)2. Its barrier on the bare face is 0.66 eV. Made ten times faster both ways, it raises the growth a few cycles later from 0.013 to 0.12, the most of 25 tried that pile up no residue. Over the last 20 of 200 more cycles the mean growth is 0.12 with that haste, and 0.013 without."}}, "rev-vdW-DF2, if every adsorbate crowds every other": {"50 to 75 °C": "no growth of W, with solid W17O47 favoured", "100 to 125 °C": "no growth of W", "150 to 275 °C": "no growth of W, with solid C favoured", "300 to 650 °C": "no growth of W, with solid W17O47 favoured"}}, "one_simulated_cycle": {"about": "Cycle 3 of rev-vdW-DF2's simulation at 400 °C, on each nm². Only the largest amounts are given.", "doses": [{"dose": "W(C6H6)2", "gases_given_off_less_taken_up": {"H2(g)": 8.5, "W(C6H6)2(g)": -2.8, "C6H6(g)": 2.7, "CO2(g)": 2.0, "CO(g)": 1.0}, "left_after_its_purge": {"O*": 14, "C2*": 6.9, "C*": 0.12}}, {"dose": "O2", "gases_given_off_less_taken_up": {"O2(g)": -17, "CO2(g)": 14}, "left_after_its_purge": {"O*": 19}}, {"dose": "NH3", "gases_given_off_less_taken_up": {"O2(g)": 0.08}, "left_after_its_purge": {"O*": 19}}]}, "simulated_window_up_to_400_°C": {"rev-vdW-DF2": "400 °C", "r²SCAN+rVV10": "none", "optB88-vdW": "375 to 400 °C", "RPBE": "none", "agreement": "The functionals disagree on whether there is one.", "rev-vdW-DF2, if every adsorbate crowds every other": "none", "what the precursor's own deposition leaves of each window if its carbon can also become graphite with no barrier": {"rev-vdW-DF2": "none", "optB88-vdW": "none"}, "caveat": "Within rev-vdW-DF2's window, a long dose of the precursor by itself favours solid WC. It might go on decomposing on that solid, which the model can't show, so a real window may end far lower.", "solids_within_a_cycle": "At 400 °C rev-vdW-DF2 favours solid WC after W(C6H6)2, by 0.41 eV an atom; and W17O47 after O2, by 1.66 eV an atom; and W17O47 after NH3, by 1.38 eV an atom. The model keeps such atoms on top, for another dose to remove, so a real film may be less pure, or that solid.", "self-limited growth, without the window's other conditions": {"rev-vdW-DF2": "375 to 400 °C", "r²SCAN+rVV10": "none", "optB88-vdW": "350 to 400 °C", "RPBE": "none"}}}